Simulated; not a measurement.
{"formula": "N3H", "space_group": "Cc", "property": "effective masses", "method": {"name": "r²SCAN+rVV10 without spin–orbit coupling or phonons, as the bare bands' conductivity masses, averaged over each edge's carriers at 300 K", "program": "The DFT code and BoltzTraP2 26.3.1"}, "notes": ["A carrier's mass is the harmonic mean over directions.", "The distance to the next band is the least at one k-point, among the states within 0.1 eV of the edge.", "Values are capped at 50 mₑ. A heavier mass is only rough, and the interpolation's noise can make it far too light.", "Coordinates of k are in the reciprocal axes of the conventional cell.", "The remaining notes are on the crystal's structure and ground state.", "In a crystal of molecules, the gap in r²SCAN+rVV10 was typically 35 to 45% narrower than by G₀W₀ in our tests."], "caution": "Some of these results are doubtful; see the notes after them.", "structure": {"cell": {"a": 11.387, "b": 11.367, "c": 6.536, "beta": 120.19}, "sites": [["N", "4a", 0, 0.0134, 0], ["N", "4a", 0.0303, 0.0883, 0.4854], ["N", "4a", 0.0704, 0.1774, 0.4729], ["N", "4a", 0.071, 0.4669, 0.5034], ["N", "4a", 0.0842, 0.252, 0.9726], ["N", "4a", 0.1594, 0.425, 0.4977], ["N", "4a", 0.1907, 0.2859, 0.9901], ["N", "4a", 0.2593, 0.3918, 0.4904], ["N", "4a", 0.2779, 0.0369, 0.9845], ["N", "4a", 0.2843, 0.3287, 1.0048], ["N", "4a", 0.3198, 0.0537, 0.4876], ["N", "4a", 0.3537, 0.156, 0.492], ["H", "4a", 0.0785, 0.1613, 0.9812], ["H", "4a", 0.2689, 0.3009, 0.4965], ["H", "4a", 0.4421, 0.165, 0.4843], ["H", "4a", 0.4072, 0.4799, 0.4922]], "relaxed_in": "r²SCAN+rVV10", "starting_structure": "a measured one from the Crystallography Open Database"}, "values": {"electron_mass_mₑ": 4.8, "electron_masses_by_direction_mₑ": {"along b": 3.2, "along a": 3.3, "normal to the ab plane": "over 50"}, "electron_density_of_states_mass_mₑ": 10, "effective_density_of_conduction_states_at_300_K_per_cm3": 8.2e+20, "conduction_bottom_at": "zone-boundary point k = (0, 1, 0)", "distance_to_the_next_conduction_band_eV": 0.0, "hole_mass_mₑ": 23, "hole_masses_by_direction_mₑ": {"along c": 16, "along b": 17, "normal to the bc plane": "over 50"}, "hole_density_of_states_mass_mₑ": 21, "effective_density_of_valence_states_at_300_K_per_cm3": 2.5e+21, "valence_top_at": "near k = (0.33, 0.44, 0.1)", "distance_to_the_next_valence_band_eV": 0.0}, "ground_state": {"method": "r²SCAN+rVV10", "program": "dft", "energy_above_hull_meV_per_atom": 549, "magnetic_order": "none"}, "notes_on_the_results": {"notes": ["Electrons, whose edge lies at the zone-boundary point k = (0, 1, 0): 3.25 mₑ along b, 3.30 along a and 120 normal to the ab plane, with a harmonic mean of 4.85. Their density-of-states mass, with all bands and valleys, is 10.2 mₑ. Two bands meet at the edge, to within 5 meV.", "Holes, whose edge lies at a point near k = (0.33, 0.44, 0.1): 15.8 mₑ along c, 17.0 along b and 100 normal to the bc plane, with a harmonic mean of 22.8. Their density-of-states mass, with all bands and valleys, is 21.4 mₑ. At the edge's own wavevector, the next band lies 0.08 eV lower. Among the states within 0.1 eV of the edge, that vertical distance falls to zero.", "HSE06 puts the valence top at zone-boundary point k = (0.5, 0.5, 0), so the holes' masses may differ from these.", "The remaining notes are on the crystal's structure and ground state.", "Its volume ends 8% smaller than in the measured structure from which it began. The calculation leaves out thermal and zero-point expansion."], "on_the_method": {"known_error": "We have no test on crystals of molecules or on bands as narrow as its electrons' and holes', whose masses depend strongly on the functional, and whose real carriers often hop as small polarons."}}, "run_times": {"this_property": ["r²SCAN+rVV10 single point with band energies, 5 runs (32 atoms, 24 k-points): from 7 s (bands at 19 k-points) to 35 s (bands at 296 k-points) on 16 vCPUs (AMD EPYC), summing to 2.0 min.", "r²SCAN+rVV10 single point with band energies (32 atoms, 24 k-points, bands at 2 k-points): 12 s on 4 vCPUs (AMD EPYC).", "BoltzTraP2, band interpolation and Boltzmann transport (32 atoms, 10 bands, 326 irreducible k-points): 8 s on 4 vCPUs (Intel Xeon).", "Together these used 33 vCPU-minutes."]}}